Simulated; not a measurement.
{"material": "amorphous Ta₀.₉Ge₀.₁O₂.₄₅ on Si", "family": "amorphous insulators on silicon, germanium and other cubic channels", "design": {"channel": "Si", "host": "Ta", "guest": "Ge", "share": 0.1, "nitrogen": 0}, "what": "band alignment of amorphous Ta₀.₉Ge₀.₁O₂.₄₅ and Si(001), as the mean of 10 stacks", "method": "A stack is periodic, with two abrupt interfaces on Si(001), and has no native oxide, interlayer, hydrogen or fixed charge. The insulator has just enough extra anions to take the electrons of the faces' cut bonds. The insulator was melted and quenched between the faces by the learned potential PET-MAD, with every mass set to 25 u, under restraints that keep the channel whole, its back bonds free of anions, the anions apart and the film unpolarised. Then r²SCAN relaxed it for up to about eight steps at one k-point, with the channel's inner planes held, and lined up the two sides by the potentials at their atoms. The insulator's edges are medians over 6 cells of the glass alone, which PET-MAD quenched and r²SCAN relaxed. They are from PBE0 with 1/ε∞ of exact exchange, in one snapshot of PET-MAD's zero-point and 300 K vibrations. The channel's edges are HSE06's at r²SCAN's lattice, with the valence edge raised as spin–orbit coupling raises r²SCAN's. The code is our DFT code, but for the channel's lattice and spin–orbit shift and the glass's ε∞, which are VASP's. The optical permittivity is from r²SCAN in VASP.", "check_against_measurements": {"summary": "This method failed its check, against internal photoemission from one group on 12 channels and photoemission from seven groups on silicon. Between channels, a change in the insulator's conduction edge over the channel's valence edge was 0.68 eV off (root mean square), where 0.5 was allowed and predicting no change gives 0.70. A change of insulator was 0.69 eV off for electrons, against 0.64, and 0.87 for holes, against 0.92. Without silica, both were about twice as far off as predicting no change. Against internal photoemission, the conduction edges of insulators other than silica lay 0.5 eV too low on silicon, on average, and 0.5 eV too high on germanium. Barriers for holes were 0.7 eV too high on average, and Al₂O₃'s and HfO₂'s on silicon 0.9 to 2.3 eV too high. Nine of the alloy channels weren't compared, SiGe among them. The channel's gap, which the barrier for electrons subtracts, is unchecked, as are the density, the permittivity and the bonds.", "properties": {}}, "caveats": ["The potential feels no long-range field, and it sets where the ions near the interface end up, and so the interface's dipole. Melting eight pairs again in r²SCAN moved their mean barriers by up to 0.7 eV, and the standard errors leave that out.", "A stack has a gap if r²SCAN gives it over 0.3 eV at its one k-point. The others are averaged in, and the mean is unsound if they are the majority.", "By our own rule, a cell is partly crystallised if its cations' strongest Bragg peak is over half a perfect crystal's. Glassy ones have 0.15 to 0.4 of it, and some lie between.", "The hybrid's gaps of these glasses can miss those of real films by about 2 eV either way. Silica's is 9.9 eV against a measured 8.9 (Afanas'ev and Stesmans, 2000)."], "against_photoemission": "This very pair wasn't compared. In the check's Ta₂O₅ on Si, the barrier for holes is 0.53 eV above one group's measured value. This design may miss by another amount.", "percent_of_stacks_with_a_gap": 10.0, "channel_gap_ev": 1.117, "values": {"electron_barrier_ev": null, "hole_barrier_ev": null, "insulator_gap_ev": 5.77, "density_g_cm3": 6.379, "optical_permittivity": 3.725}, "standard_errors_of_sampling": {"electron_barrier_ev": 0.169, "hole_barrier_ev": 0.173, "insulator_gap_ev": 0.145, "density_g_cm3": 0.161, "optical_permittivity": 0.116}, "standard_deviation_between_stacks_ev": 0.488, "with_the_glass_edges_from": {"r2scan": {"electron_barrier_ev": null, "hole_barrier_ev": null}, "hse06": {"electron_barrier_ev": null, "hole_barrier_ev": null}, "dielectric_dependent_pbe0_at_rest": {"electron_barrier_ev": null, "hole_barrier_ev": null}}, "partly_crystallised_but_counted_with_the_rest": {"stacks": "0 of 10", "cells_of_the_glass": "0 of 6"}, "definitions": "The barrier for holes is the channel's valence edge less the insulator's, and that for electrons is the insulator's conduction edge less the channel's. By our own rule, the glass's valence edge passes over one filled level for every 20 anions, which in oxides usually puts it 0.2 to 0.7 eV under the highest, and with nitrogen can put it further. Its conduction edge passes over up to as many empty levels that are spread over fewer than ten atoms.", "notes_on_the_results": {"why_null": "Most of this design's stacks have no gap, so charge can cross their interfaces and pin the line-up. The mean barriers are left null, as are those of each stack with no gap."}, "run_times": ["r²SCAN and HSE06 on the channel's crystal in our DFT code (8 atoms): 26 s on 16 vCPUs (Intel Xeon).", "melt, quench and vibrations of the glass with PET-MAD, 6 runs (100 atoms): 2,168 to 2,248 s each on 4 vCPUs (AMD EPYC).", "r²SCAN relaxation of the glass in our DFT code, 6 runs (100 atoms): 132 to 803 s each on 16 vCPUs (AMD EPYC, Intel Xeon).", "levels of the glass in our DFT code, once with HSE06 and twice with dielectric-dependent PBE0, 6 runs (100 atoms): 270 to 568 s each on 16 vCPUs (AMD EPYC, Intel Xeon).", "melt and quench of the insulator on the channel with PET-MAD, 10 runs (211 atoms): 641 to 1,062 s each on 16 vCPUs (AMD EPYC, Intel Xeon).", "r²SCAN relaxation of the stack in our DFT code, 10 runs (211 atoms): 128 to 222 s each on 16 vCPUs (AMD EPYC, Intel Xeon)."]}